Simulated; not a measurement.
{"material": "amorphous La₄₄Ta₂₅Si₂₁Hf₁₀ oxide", "family": "amorphous high-κ oxides", "design": {"base": "La", "second": "Si", "second_percent": 21, "third": "Ta", "third_percent": 25, "fourth": "Hf", "fourth_percent": 10, "nitrogen": 0}, "nominal_atomic_percent": {"Hf": 3.44, "La": 15.15, "O": 65.58, "Si": 7.23, "Ta": 8.61}, "method": "One cell of this glass, which learned potentials quenched from the melt and DFT then relaxed. One cell's values scatter about the glass's. Springs kept the hot anions from pairing. So fast a quench leaves more disorder than a real glass has, and the composition may really crystallise or unmix. VASP then calculated the cells in r²SCAN+rVV10 at one k-point, without spin. A cell counts as relaxed if no force is over 0.15 eV/Å. A learned potential proposes how the ions follow a strain or a field, and directions in which it slides are pinned. That can leave one cell's modulus a fifth too high. The moduli are Voigt's averages, an upper bound. Neighbours are counted within 1.32 times the cation's usual distance to its three nearest anions, and their means are over the cations. The mean bond length averages each kind of bond's median. The formation energy is from the elements' crystals and molecules, whose runs had their own cutoff and k-meshes, with no correction. The electrons' responses are plain r²SCAN's. The spectrum is of independent electrons on a finer mesh, with the empty bands raised by HSE06's shift. Tauc's line is fitted where α is 30,000 to 200,000 per cm, and no gap is given where it ends well below the cells' lowest transitions. The index is at 633 nm, from ε∞ in a finite field, with that spectrum's dispersion.", "check_against_measurements": {"summary": "Against measurements on dense films and bulk glasses of oxides and oxynitrides, this method's mean error, and its root-mean-square error in a change, were: density 1% low and 5% (45 cases); Young's modulus 18% low and 21% (29 cases); index 1% high and 3% (34 cases); dielectric constant κ 3% low and 37% (76 cases); Tauc gap 13% low and 23% (31 cases, and 1 with no value). Over amorphous materials of all sorts, they were 1% high and 2% for 50 bond lengths, and 1% high and 13% for 53 coordination numbers. No formation energy or thermal conductivity was compared.", "properties": {"density": {"bar": "met", "least_change_taken_as_resolved": "12%"}, "Young's modulus": {"bar": "missed, with an error in a change of 21% (23% among films), against a bar of 11% and 64% for predicting no change", "least_change_taken_as_resolved": "26%"}, "refractive index": {"bar": "missed, with an error in a change of 4.1% among films, against a bar of 3.5% and 19% for predicting no change", "least_change_taken_as_resolved": "7%"}, "dielectric constant κ": {"bar": "missed, with an error in a change of 37% (45% among films), against a bar of 15% and 90% for predicting no change", "least_change_taken_as_resolved": "57%"}, "Tauc gap": {"bar": "missed, with an error in a change of 23%, against a bar of 9% and 39% for predicting no change", "least_change_taken_as_resolved": "26%"}, "mean bond length": {"bar": "missed, with an error in a change of 2.7% among films, against a bar of 2% and 22% for predicting no change", "least_change_taken_as_resolved": "4%"}, "mean coordination number": {"bar": "missed, with an error in a change of 13% (15% among films), against a bar of 10% and 69% for predicting no change", "least_change_taken_as_resolved": "17%"}}}, "known_limit": "In the comparison with measurements, five of nine films with much La or Zr had a calculated κ of 1.6 to 1.8 times the measured one, though two of LaLuO₃ had a third too little. So a rise in κ that comes from adding either may not be real.", "atoms_in_the_cell": {"Hf": 3, "La": 15, "O": 65, "Si": 7, "Ta": 9}, "density_g_per_cm3": 6.223, "youngs_modulus_gpa": 83.301, "mean_coordination": 6.029, "mean_bond_length_angstrom": 2.21, "formation_energy_ev_per_atom": -3.454, "bulk_modulus_gpa": 79.098, "shear_modulus_gpa": 31.447, "failures": [], "structure_from_the_learned_potential": {"cubic_cell_side_angstrom": 11.389, "positions_angstrom": {"Hf": [[8.291, 7.836, 9.42], [2.487, 8.804, 3.04], [10.431, 10.746, 9.693]], "La": [[5.849, 11.025, 9.811], [1.012, 5.121, 4.407], [2.212, 9.578, 8.662], [5.265, 6.397, 4.735], [5.987, 8.154, 0.807], [8.687, 2.312, 9.196], [2.454, 1.059, 5.023], [10.817, 9.03, 5.999], [6.212, 1.658, 4.736], [0.227, 7.49, 11.148], [0.204, 3.425, 0.378], [5.302, 3.443, 10.515], [3.066, 4.186, 7.237], [8.105, 1.498, 1.286], [10.124, 2.113, 5.768]], "O": [[1.87, 5.368, 11.172], [5.903, 1.603, 2.161], [9.654, 9.024, 10.313], [3.259, 5.799, 3.452], [9.784, 0.942, 10.805], [10.336, 6.6, 9.106], [10.613, 5.718, 0.878], [9.13, 4.168, 7.46], [4.386, 0.375, 3.962], [6.257, 7.8, 6.198], [10.92, 1.67, 8.099], [1.342, 9.947, 1.661], [5.338, 4.846, 6.583], [6.031, 10.661, 0.721], [9.222, 3.51, 1.972], [0.724, 9.768, 10.661], [9.596, 11.316, 2.271], [9.324, 3.919, 10.811], [1.988, 7.336, 1.676], [2.88, 6.189, 6.057], [4.063, 6.546, 0.08], [10.456, 6.669, 6.117], [0.139, 1.152, 4.094], [3.796, 5.076, 9.308], [1.511, 4.381, 2.123], [8.598, 8.551, 7.463], [6.315, 4.044, 3.442], [2.235, 7.375, 9.612], [0.008, 10.169, 8.026], [4.381, 4.202, 1.425], [7.13, 11.08, 3.492], [4.053, 10.958, 7.884], [6.862, 1.628, 10.609], [1.169, 3.203, 9.607], [9.518, 11.142, 6.015], [2.156, 1.495, 7.717], [7.444, 6.286, 8.33], [4.244, 9.431, 2.262], [1.276, 7.6, 4.407], [8.332, 2.375, 4.164], [3.344, 0.662, 1.253], [6.644, 8.808, 9.94], [6.86, 4.319, 0.816], [6.711, 3.593, 8.615], [8.581, 11.188, 8.621], [0.651, 4.697, 7.206], [1.607, 10.429, 4.025], [2.074, 3.271, 5.223], [7.831, 1.512, 6.808], [8.401, 5.794, 2.618], [1.138, 0.645, 9.972], [7.715, 5.038, 5.414], [8.055, 6.678, 11.161], [6.997, 10.383, 6.612], [3.38, 10.415, 10.657], [1.755, 8.54, 6.719], [5.683, 6.303, 2.3], [0.671, 0.951, 1.33], [3.648, 8.348, 4.748], [4.339, 1.892, 6.532], [10.534, 9.588, 3.629], [10.226, 4.207, 4.57], [8.324, 8.827, 4.906], [4.32, 1.772, 9.255], [7.962, 8.783, 1.981]], "Si": [[0.952, 1.831, 8.844], [3.035, 6.13, 10.258], [5.836, 4.706, 2.037], [7.462, 8.803, 6.312], [2.432, 7.662, 5.584], [8.267, 11.341, 7.024], [3.819, 1.149, 7.873]], "Ta": [[8.52, 4.281, 3.78], [4.881, 0.014, 2.105], [2.901, 5.584, 1.654], [8.544, 9.877, 3.275], [10.468, 5.554, 7.548], [7.097, 4.854, 7.284], [8.807, 5.213, 0.757], [0.102, 11.16, 2.83], [1.911, 11.117, 0.198]]}}, "structure_relaxed_by_dft": {"cubic_cell_side_angstrom": 11.353, "positions_angstrom": {"Hf": [[8.284, 7.821, 9.402], [2.485, 8.774, 3.026], [10.403, 10.731, 9.669]], "La": [[5.838, 10.972, 9.76], [1.0, 5.117, 4.402], [2.222, 9.565, 8.635], [5.247, 6.373, 4.739], [5.97, 8.121, 0.794], [8.644, 2.317, 9.161], [2.457, 1.078, 4.96], [10.761, 9.001, 5.994], [6.196, 1.674, 4.73], [0.241, 7.48, 11.106], [0.22, 3.407, 0.332], [5.264, 3.409, 10.495], [3.033, 4.153, 7.249], [8.079, 1.501, 1.272], [10.098, 2.116, 5.763]], "O": [[1.878, 5.343, 11.122], [5.863, 1.624, 2.114], [9.625, 9.013, 10.311], [3.245, 5.788, 3.448], [9.779, 0.968, 10.784], [10.316, 6.599, 9.089], [10.597, 5.713, 0.854], [9.075, 4.138, 7.418], [4.406, 0.368, 3.976], [6.205, 7.756, 6.253], [10.885, 1.671, 8.087], [1.3, 9.893, 1.65], [5.297, 4.816, 6.557], [6.038, 10.609, 0.708], [9.208, 3.504, 1.963], [0.728, 9.757, 10.614], [9.558, 11.262, 2.238], [9.324, 3.898, 10.76], [1.98, 7.319, 1.663], [2.833, 6.158, 6.055], [4.064, 6.521, 0.098], [10.401, 6.656, 6.096], [0.121, 1.138, 4.118], [3.827, 5.075, 9.273], [1.479, 4.364, 2.115], [8.574, 8.55, 7.45], [6.298, 4.009, 3.436], [2.254, 7.373, 9.58], [0.012, 10.166, 8.006], [4.357, 4.168, 1.428], [7.06, 11.04, 3.424], [4.089, 10.902, 7.857], [6.831, 1.616, 10.564], [1.265, 3.202, 9.516], [9.455, 11.112, 5.983], [2.145, 1.416, 7.639], [7.464, 6.276, 8.3], [4.261, 9.376, 2.274], [1.268, 7.587, 4.384], [8.328, 2.357, 4.145], [3.346, 0.612, 1.29], [6.619, 8.77, 9.899], [6.844, 4.3, 0.807], [6.669, 3.606, 8.614], [8.546, 11.17, 8.605], [0.619, 4.668, 7.187], [1.615, 10.405, 4.0], [2.041, 3.267, 5.224], [7.779, 1.528, 6.794], [8.392, 5.782, 2.596], [1.159, 0.661, 9.947], [7.666, 5.032, 5.386], [8.019, 6.654, 11.114], [6.936, 10.357, 6.617], [3.391, 10.37, 10.625], [1.732, 8.534, 6.696], [5.67, 6.274, 2.305], [0.696, 0.966, 1.34], [3.646, 8.317, 4.743], [4.344, 1.884, 6.485], [10.479, 9.569, 3.654], [10.184, 4.208, 4.588], [8.232, 8.795, 4.891], [4.268, 1.79, 9.198], [7.956, 8.715, 1.968]], "Si": [[0.978, 1.814, 8.79], [3.047, 6.119, 10.221], [5.813, 4.675, 2.03], [7.406, 8.775, 6.317], [2.42, 7.641, 5.575], [8.213, 11.316, 7.005], [3.82, 1.124, 7.816]], "Ta": [[8.491, 4.269, 3.766], [4.916, 11.339, 2.124], [2.885, 5.56, 1.646], [8.499, 9.832, 3.259], [10.408, 5.54, 7.53], [7.064, 4.845, 7.263], [8.789, 5.2, 0.744], [0.09, 11.126, 2.823], [1.912, 11.08, 0.206]]}}, "run_times": ["melt and quench on the learned potential PET-MAD-S 1.6 (with VASP's single points, to correct its pressure), 6 runs (99 to 104 atoms): 5,934 to 18,921 s each on 4 vCPUs (AMD EPYC).", "r²SCAN+rVV10 relaxation in VASP, 6 runs (99 to 104 atoms): 708 to 1,918 s each on 16 vCPUs (AMD EPYC, Intel Xeon).", "r²SCAN response to a field in VASP, 4 runs (99 to 102 atoms): 2,099 to 3,926 s each on 16 vCPUs (AMD EPYC).", "r²SCAN+rVV10 force constants in VASP, 4 runs (99 to 102 atoms): 830 to 1,590 s each on 16 vCPUs (AMD EPYC, Intel Xeon).", "r²SCAN+rVV10 elastic constants in VASP, 6 runs (99 to 104 atoms): 1,556 to 3,344 s each on 16 vCPUs (AMD EPYC, Intel Xeon).", "HSE06 levels in VASP, 4 runs (99 to 102 atoms): 314 to 692 s each on 16 vCPUs (AMD EPYC, Intel Xeon).", "r²SCAN optical spectrum in VASP, 4 runs (99 to 102 atoms): 845 to 1,421 s each on 16 vCPUs (AMD EPYC, Intel Xeon).", "r²SCAN response to a field in VASP (again, by damped steps, as the Born charges had missed their sum rule) (102 atoms): 3,225 s on 16 vCPUs (AMD EPYC)."]}